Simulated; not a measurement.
{"formula": "K2Re3Se6", "space_group": "C2/c", "property": "band gap", "method": {"name": "HSE06, without phonons or spin–orbit coupling, but for the values that name the coupling", "program": "dft", "known_error": "In our tests on 150 semiconductors to which it gave 1 to 4 eV, HSE06 missed the measured gap by 0.3 eV on average, and was up to about 1 eV too narrow in ionic ones."}, "notes": ["The change that spin–orbit coupling makes to the gap is from HSE06 made self-consistent with it.", "In our tests on 16 gaps under 4 eV, HSE06 with the coupling was 0.2 eV narrower than measured on average, and it can be 1 eV narrower in an ionic crystal.", "Coordinates of k are in the reciprocal axes of the conventional cell."], "structure": {"cell": {"a": 17.308, "b": 10.154, "c": 12.399, "beta": 91.59}, "sites": [["K", "4e", 0, 0.1081, 0.25], ["K", "4e", 0, 0.7192, 0.25], ["K", "8f", 0.1136, 0.2599, 0.0165], ["Re", "8f", 0.1598, 0.344, 0.4743], ["Re", "8f", 0.2085, 0.1779, 0.6245], ["Re", "8f", 0.2097, 0.1102, 0.418], ["Se", "8f", 0.032, 0.4655, 0.4187], ["Se", "8f", 0.0829, 0.1354, 0.5175], ["Se", "8f", 0.1475, 0.0847, 0.8026], ["Se", "8f", 0.1622, 0.4077, 0.6703], ["Se", "8f", 0.1647, 0.2773, 0.2781], ["Se", "8f", 0.243, 0.4564, 0.9328]], "relaxed_in": "r²SCAN", "starting_structure": "a calculated one from the Materials Project"}, "values": {"band_gap_eV": 1.95, "gap_type": "direct", "valence_top_at": "zone-boundary point k = (1, 0, 0)", "conduction_bottom_at": "zone-boundary point k = (1, 0, 0)", "least_direct_gap_eV": 1.95, "band_gap_with_spin_orbit_eV": 1.88, "least_direct_gap_with_spin_orbit_eV": 1.88}, "ground_state": {"method": "r²SCAN", "program": "dft", "energy_above_hull_meV_per_atom": 0, "band_gap_eV": 1.41, "band_gap_with_spin_orbit_eV": 1.37, "magnetic_order": "none"}, "run_times": {"this_property": ["HSE06 single point with band energies (44 atoms, 6 k-points, bands at 4 k-points): 87 s on 32 vCPUs (Intel Xeon).", "HSE06 single point (44 atoms, 4 k-points): 34 s on 32 vCPUs (Intel Xeon).", "HSE06+SOC single point (44 atoms, 4 k-points): 4.3 min on 32 vCPUs (Intel Xeon).", "Together these used 3.4 vCPU-hours."]}}